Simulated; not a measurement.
{"formula": "Rb2AgCoO4", "space_group": "Amm2", "property": "effective masses", "method": {"name": "r²SCAN+U without spin–orbit coupling or phonons, as the bare bands' conductivity masses, averaged over each edge's carriers at 300 K", "program": "The DFT code and BoltzTraP2 26.3.1"}, "notes": ["A carrier's mass is the harmonic mean over directions.", "The distance to the next band is the least at one k-point, among the states within 0.1 eV of the edge.", "The moments are held in their order, which a real crystal may have lost at 300 K. Another order, even of nearly the same energy, can halve or double a heavy mass.", "Values are capped at 50 mₑ. A heavier mass is only rough, and the interpolation's noise can make it far too light.", "These masses can depend strongly on the U, and with the same U two codes differed by a quarter in one of our tests. Real carriers in such a crystal may hop as small polarons, which are left out.", "The remaining notes are on the crystal's structure and ground state.", "In our tests on oxides, the gap in r²SCAN with a U missed measured ones by 0.5 eV on average, and was about as often too wide as too narrow.", "r²SCAN+U can choose the wrong magnetic order, or give one to a crystal that really has none."], "caution": "Some of these results are doubtful; see the notes after them.", "values": {"electron_mass_mₑ": 1.1, "electron_masses_by_direction_mₑ": {"along a": 0.44, "along c": 5.1, "along b": 5.8}, "electron_density_of_states_mass_mₑ": 2.0, "effective_density_of_conduction_states_at_300_K_per_cm3": 7.2e+19, "distance_to_the_next_conduction_band_of_its_spin_eV": 0.64, "hole_mass_mₑ": 49, "hole_masses_by_direction_mₑ": {"along a": 17, "along c": "over 50", "along b": "over 50"}, "hole_density_of_states_mass_mₑ": 26, "effective_density_of_valence_states_at_300_K_per_cm3": 3.4e+21, "distance_to_the_next_valence_band_of_its_spin_eV": 0.23}, "structure": {"cell": {"a": 5.72, "b": 4.672, "c": 12.24}, "sites": [["Rb", "2a", 0, 0, 0], ["Rb", "2b", 0.5, 0, 0.3986], ["Ag", "2a", 0, 0, 0.7026], ["Co", "2b", 0.5, 0, 0.698], ["O", "4c", 0.2635, 0, 0.5965], ["O", "4c", 0.2726, 0, 0.804]], "relaxed_in": "r²SCAN+U (U = 2.3 eV on Co)", "starting_structure": "a calculated one from the Open Quantum Materials Database"}, "ground_state": {"method": "r²SCAN+U", "program": "dft", "energy_above_hull_meV_per_atom": 21, "magnetic_order": "antiferromagnetic"}, "notes_on_the_results": {"notes": ["Holes: 17.3 mₑ along a, 530 along c and 850 along b, with a harmonic mean of 49.2. Their density-of-states mass, with all bands and valleys, is 26.2 mₑ. At the edge's own wavevector, the next band of its spin lies 0.27 eV lower. Among the states within 0.1 eV of the edge, that vertical distance falls to about 0.23 eV.", "The gap of these bands, 1.61 eV, is well under HSE06's, 2.78, but HSE06 can overstate the gaps of such compounds, so either may be the nearer.", "The magnetic cell is twice as large as the crystal's primitive cell. That folds the bands, so the next band can be the same one, brought from another wavevector."], "on_the_method": {"known_error": "We have no test on magnets or on bands as narrow as its holes', whose masses depend strongly on the functional and the U, and whose real carriers often hop as small polarons."}}, "run_times": {"this_property": ["r²SCAN+U single point with band energies, 7 runs (16 atoms, 150 k-points, spin-polarised): from 31 s (bands at 1 k-point) to 93 s (bands at 253 k-points) on 16 vCPUs, summing to 8.0 min.", "BoltzTraP2, band interpolation and Boltzmann transport (16 atoms, 10 bands, 697 irreducible k-points): 28 s on 4 vCPUs (Intel Xeon).", "Together these used 2.2 vCPU-hours."]}}